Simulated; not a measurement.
{"material": "amorphous Tm₀.₇Al₀.₃O₁.₂₉N₀.₁₄ on GaN", "family": "amorphous insulators on GaN and silicon carbide", "design": {"channel": "GaN", "host": "Tm", "guest": "Al", "share": 0.3, "nitrogen": 0.1}, "what": "one periodic stack of amorphous Tm₀.₇Al₀.₃O₁.₂₉N₀.₁₄ and GaN(0001), with two interfaces", "formula": "Al14Ga120Tm32H18N128O66", "method": "Quenched from the melt with the learned potential PET-MAD, and partly relaxed in r²SCAN (our DFT code) with the channel's inner planes held. The barriers use this stack's line-up, HSE06 edges for the channel, and dielectric-dependent PBE0 edges for the vibrating glass. The channel is two mirrored halves, whose backs are capped with hydrogen and face each other across a gap.", "check_against_measurements": {"summary": "Barriers for holes were compared with 18 photoemission values from three groups, mostly of simple oxides on GaN. A change of insulator within one group's values was 0.63 eV off, against 1.03 eV for predicting no change, but among the metal oxides alone it was hardly better than predicting no change. Barriers for electrons failed the same check (1.6 eV off, no better than no change), and oxynitrides, the interface's own dipole and the other properties are unchecked.", "properties": {"barrier for holes": {"bar": "missed, with an error in a change of 0.63 eV, where 0.5 was allowed and predicting no change gives 1.03", "least_change_taken_as_resolved": "0.65 eV"}}, "failed": {"barrier for electrons": "an error in a change of 1.63 eV, against a bar of 0.50 and 1.60 for predicting no change"}}, "known_limit": "Against 12 measured cases on GaN and SiC, ten of this method's conduction edges were within about 0.8 eV, as often high as low. MgO's was about 3 eV too low, and that of an oxide of Al and Ti 1.5 eV too high. So a change in the barrier for electrons between insulators was no better than predicting none. Where our DFT code holds a lanthanide's 4f shell in the core, it uses pslibrary's PAW files with an added f projector. That projector was set by agreement with VASP, so a repeat in VASP isn't wholly independent.", "caveats": ["The learned potential treated Tm as Lu. DFT has Tm with its 4f shell in the core, so the edges leave out any 4f levels.", "By our own rule, a cell is partly crystallised if its cations' strongest Bragg peak is over half a perfect crystal's. Glassy ones have 0.15 to 0.4 of it, and some lie between.", "The hybrid's gaps of these glasses can miss those of real films by about 2 eV either way. Silica's is 9.9 eV against a measured 8.9 (Afanas'ev and Stesmans, 2000), and MgO's barriers on GaN are 2.3 eV for holes and 0.1 for electrons, against a measured 1.2 and 2.8 (Supardan and colleagues, 2019)."], "quench_ps": 13.8, "partly_crystallised": false, "strongest_bragg_peak_of_the_cations": 0.299, "barriers_ev": {"electrons": 1.132, "holes": 0.805}, "r2scan_gap_at_one_k_point_ev": 1.962, "largest_force_left_ev_angstrom": 0.082, "structure_from_learned_potential": {"lattice_angstrom": [[9.567, 5.524, 0.0], [-9.567, 5.524, 0.0], [0.0, 0.0, 45.166]], "sites_fractional": [["Ga", 0.0018, 0.5045, 0.6227], ["Ga", 0.1641, 0.8323, 0.6191], ["Ga", 0.0016, 0.999, 0.62], ["Ga", 0.1711, 0.3311, 0.6188], ["Ga", 0.3311, 0.6649, 0.6196], ["Ga", 0.3375, 0.1682, 0.6236], ["Ga", 0.4987, 0.498, 0.6232], ["Ga", 0.663, 0.828, 0.6218], ["Ga", 0.4973, 0.9974, 0.6205], ["Ga", 0.6669, 0.3341, 0.6196], ["Ga", 0.8291, 0.6653, 0.6227], ["Ga", 0.8292, 0.1613, 0.62], ["N", 0.165, 0.6656, 0.606], ["N", 0.3322, 0.0008, 0.607], ["N", 0.1695, 0.1645, 0.6064], ["N", 0.3352, 0.5002, 0.6068], ["N", 0.4999, 0.8319, 0.6069], ["N", 0.4994, 0.3343, 0.6071], ["N", 0.6626, 0.663, 0.6076], ["N", 0.8306, 0.9946, 0.6071], ["N", 0.6651, 0.1647, 0.6066], ["N", 0.8358, 0.5018, 0.6073], ["N", 0.9951, 0.829, 0.6067], ["N", 0.0007, 0.3339, 0.6086], ["Ga", 0.1661, 0.6662, 0.5632], ["Ga", 0.3334, 0.0009, 0.5638], ["Ga", 0.1676, 0.1659, 0.5635], ["Ga", 0.3346, 0.5004, 0.5635], ["Ga", 0.5006, 0.8335, 0.5636], ["Ga", 0.4993, 0.3335, 0.564], ["Ga", 0.666, 0.6658, 0.5642], ["Ga", 0.8328, 0.9987, 0.5637], ["Ga", 0.6663, 0.1664, 0.5634], ["Ga", 0.8342, 0.5009, 0.564], ["Ga", 0.9987, 0.8321, 0.5636], ["Ga", 0.0001, 0.3341, 0.5641], ["N", 0.0, 0.5, 0.5495], ["N", 0.1667, 0.8333, 0.5495], ["N", 0.0, 0.0, 0.5495], ["N", 0.1667, 0.3333, 0.5495], ["N", 0.3333, 0.6667, 0.5495], ["N", 0.3333, 0.1667, 0.5495], ["N", 0.5, 0.5, 0.5495], ["N", 0.6667, 0.8333, 0.5495], ["N", 0.5, 0.0, 0.5495], ["N", 0.6667, 0.3333, 0.5495], ["N", 0.8333, 0.6667, 0.5495], ["N", 0.8333, 0.1667, 0.5495], ["Ga", 0.0, 0.5, 0.5062], ["Ga", 0.1667, 0.8333, 0.5062], ["Ga", 0.0, 0.0, 0.5062], ["Ga", 0.1667, 0.3333, 0.5062], ["Ga", 0.3333, 0.6667, 0.5062], ["Ga", 0.3333, 0.1667, 0.5062], ["Ga", 0.5, 0.5, 0.5062], ["Ga", 0.6667, 0.8333, 0.5062], ["Ga", 0.5, 0.0, 0.5062], ["Ga", 0.6667, 0.3333, 0.5062], ["Ga", 0.8333, 0.6667, 0.5062], ["Ga", 0.8333, 0.1667, 0.5062], ["N", 0.1667, 0.6667, 0.492], ["N", 0.3333, 1.0, 0.492], ["N", 0.1667, 0.1667, 0.492], ["N", 0.3333, 0.5, 0.492], ["N", 0.5, 0.8333, 0.492], ["N", 0.5, 0.3333, 0.492], ["N", 0.6667, 0.6667, 0.492], ["N", 0.8333, 1.0, 0.492], ["N", 0.6667, 0.1667, 0.492], ["N", 0.8333, 0.5, 0.492], ["N", 0.0, 0.8333, 0.492], ["N", 1.0, 0.3333, 0.492], ["Ga", 0.1667, 0.6667, 0.4487], ["Ga", 0.3333, 1.0, 0.4487], ["Ga", 0.1667, 0.1667, 0.4487], ["Ga", 0.3333, 0.5, 0.4487], ["Ga", 0.5, 0.8333, 0.4487], ["Ga", 0.5, 0.3333, 0.4487], ["Ga", 0.6667, 0.6667, 0.4487], ["Ga", 0.8333, 1.0, 0.4487], ["Ga", 0.6667, 0.1667, 0.4487], ["Ga", 0.8333, 0.5, 0.4487], ["Ga", 0.0, 0.8333, 0.4487], ["Ga", 1.0, 0.3333, 0.4487], ["N", 0.0, 0.5, 0.4345], ["N", 0.1667, 0.8333, 0.4345], ["N", 0.0, 0.0, 0.4345], ["N", 0.1667, 0.3333, 0.4345], ["N", 0.3333, 0.6667, 0.4345], ["N", 0.3333, 0.1667, 0.4345], ["N", 0.5, 0.5, 0.4345], ["N", 0.6667, 0.8333, 0.4345], ["N", 0.5, 0.0, 0.4345], ["N", 0.6667, 0.3333, 0.4345], ["N", 0.8333, 0.6667, 0.4345], ["N", 0.8333, 0.1667, 0.4345], ["Ga", 0.0, 0.5, 0.3912], ["Ga", 0.1667, 0.8333, 0.3912], ["Ga", 0.0, 0.0, 0.3912], ["Ga", 0.1667, 0.3333, 0.3912], ["Ga", 0.3333, 0.6667, 0.3912], ["Ga", 0.3333, 0.1667, 0.3912], ["Ga", 0.5, 0.5, 0.3912], ["Ga", 0.6667, 0.8333, 0.3912], ["Ga", 0.5, 0.0, 0.3912], ["Ga", 0.6667, 0.3333, 0.3912], ["Ga", 0.8333, 0.6667, 0.3912], ["Ga", 0.8333, 0.1667, 0.3912], ["N", 0.1667, 0.6667, 0.377], ["N", 0.3333, 1.0, 0.377], ["N", 0.1667, 0.1667, 0.377], ["N", 0.3333, 0.5, 0.377], ["N", 0.5, 0.8333, 0.377], ["N", 0.5, 0.3333, 0.377], ["N", 0.6667, 0.6667, 0.377], ["N", 0.8333, 1.0, 0.377], ["N", 0.6667, 0.1667, 0.377], ["N", 0.8333, 0.5, 0.377], ["N", 0.0, 0.8333, 0.377], ["N", 1.0, 0.3333, 0.377], ["H", 0.3333, 1.0, 0.3544], ["H", 0.1667, 0.1667, 0.3544], ["H", 0.3333, 0.5, 0.3544], ["H", 0.5, 0.8333, 0.3544], ["H", 0.6667, 0.6667, 0.3544], ["H", 0.6667, 0.1667, 0.3544], ["H", 0.8333, 0.5, 0.3544], ["H", 0.0, 0.8333, 0.3544], ["H", 1.0, 0.3333, 0.3544], ["Ga", 0.0034, 0.5029, 0.0035], ["Ga", 0.1707, 0.8372, 0.0008], ["Ga", 0.0025, 0.9991, 0.0003], ["Ga", 0.1619, 0.3282, 0.001], ["Ga", 0.3296, 0.6622, 0.9996], ["Ga", 0.3318, 0.1663, 0.9982], ["Ga", 0.5, 0.5048, 0.9998], ["Ga", 0.6758, 0.836, 0.9977], ["Ga", 0.5022, 0.0001, 0.0019], ["Ga", 0.6643, 0.3339, 0.0032], ["Ga", 0.8334, 0.6658, 0.0026], ["Ga", 0.831, 0.1691, 0.002], ["N", 0.1708, 0.6711, 0.0151], ["N", 0.3369, 0.0042, 0.0145], ["N", 0.1681, 0.1646, 0.0143], ["N", 0.3294, 0.4974, 0.0141], ["N", 0.5023, 0.8301, 0.0123], ["N", 0.4957, 0.3346, 0.0134], ["N", 0.6679, 0.6691, 0.0144], ["N", 0.836, 0.0024, 0.0141], ["N", 0.6643, 0.1668, 0.0157], ["N", 0.8331, 0.4995, 0.0162], ["N", 0.002, 0.8329, 0.0145], ["N", 0.999, 0.3338, 0.0154], ["Ga", 0.1681, 0.6679, 0.058], ["Ga", 0.3338, 0.0012, 0.0576], ["Ga", 0.1672, 0.1662, 0.0574], ["Ga", 0.3328, 0.4998, 0.0573], ["Ga", 0.5007, 0.8323, 0.0567], ["Ga", 0.4983, 0.3332, 0.0572], ["Ga", 0.6664, 0.6673, 0.0575], ["Ga", 0.8335, 0.9996, 0.0573], ["Ga", 0.6665, 0.1665, 0.0585], ["Ga", 0.8334, 0.5002, 0.0587], ["Ga", 0.0007, 0.8336, 0.0578], ["Ga", 0.0001, 0.3331, 0.0583], ["N", 0.0, 0.5, 0.0717], ["N", 0.1667, 0.8333, 0.0717], ["N", 0.0, 0.0, 0.0717], ["N", 0.1667, 0.3333, 0.0717], ["N", 0.3333, 0.6667, 0.0717], ["N", 0.3333, 0.1667, 0.0717], ["N", 0.5, 0.5, 0.0717], ["N", 0.6667, 0.8333, 0.0717], ["N", 0.5, 0.0, 0.0717], ["N", 0.6667, 0.3333, 0.0717], ["N", 0.8333, 0.6667, 0.0717], ["N", 0.8333, 0.1667, 0.0717], ["Ga", 0.0, 0.5, 0.115], ["Ga", 0.1667, 0.8333, 0.115], ["Ga", 0.0, 0.0, 0.115], ["Ga", 0.1667, 0.3333, 0.115], ["Ga", 0.3333, 0.6667, 0.115], ["Ga", 0.3333, 0.1667, 0.115], ["Ga", 0.5, 0.5, 0.115], ["Ga", 0.6667, 0.8333, 0.115], ["Ga", 0.5, 0.0, 0.115], ["Ga", 0.6667, 0.3333, 0.115], ["Ga", 0.8333, 0.6667, 0.115], ["Ga", 0.8333, 0.1667, 0.115], ["N", 0.1667, 0.6667, 0.1292], ["N", 0.3333, 1.0, 0.1292], ["N", 0.1667, 0.1667, 0.1292], ["N", 0.3333, 0.5, 0.1292], ["N", 0.5, 0.8333, 0.1292], ["N", 0.5, 0.3333, 0.1292], ["N", 0.6667, 0.6667, 0.1292], ["N", 0.8333, 1.0, 0.1292], ["N", 0.6667, 0.1667, 0.1292], ["N", 0.8333, 0.5, 0.1292], ["N", 0.0, 0.8333, 0.1292], ["N", 1.0, 0.3333, 0.1292], ["Ga", 0.1667, 0.6667, 0.1725], ["Ga", 0.3333, 1.0, 0.1725], ["Ga", 0.1667, 0.1667, 0.1725], ["Ga", 0.3333, 0.5, 0.1725], ["Ga", 0.5, 0.8333, 0.1725], ["Ga", 0.5, 0.3333, 0.1725], ["Ga", 0.6667, 0.6667, 0.1725], ["Ga", 0.8333, 1.0, 0.1725], ["Ga", 0.6667, 0.1667, 0.1725], ["Ga", 0.8333, 0.5, 0.1725], ["Ga", 0.0, 0.8333, 0.1725], ["Ga", 1.0, 0.3333, 0.1725], ["N", 0.0, 0.5, 0.1867], ["N", 0.1667, 0.8333, 0.1867], ["N", 0.0, 0.0, 0.1867], ["N", 0.1667, 0.3333, 0.1867], ["N", 0.3333, 0.6667, 0.1867], ["N", 0.3333, 0.1667, 0.1867], ["N", 0.5, 0.5, 0.1867], ["N", 0.6667, 0.8333, 0.1867], ["N", 0.5, 0.0, 0.1867], ["N", 0.6667, 0.3333, 0.1867], ["N", 0.8333, 0.6667, 0.1867], ["N", 0.8333, 0.1667, 0.1867], ["Ga", 0.0, 0.5, 0.23], ["Ga", 0.1667, 0.8333, 0.23], ["Ga", 0.0, 0.0, 0.23], ["Ga", 0.1667, 0.3333, 0.23], ["Ga", 0.3333, 0.6667, 0.23], ["Ga", 0.3333, 0.1667, 0.23], ["Ga", 0.5, 0.5, 0.23], ["Ga", 0.6667, 0.8333, 0.23], ["Ga", 0.5, 0.0, 0.23], ["Ga", 0.6667, 0.3333, 0.23], ["Ga", 0.8333, 0.6667, 0.23], ["Ga", 0.8333, 0.1667, 0.23], ["N", 0.1667, 0.6667, 0.2442], ["N", 0.3333, 1.0, 0.2442], ["N", 0.1667, 0.1667, 0.2442], ["N", 0.3333, 0.5, 0.2442], ["N", 0.5, 0.8333, 0.2442], ["N", 0.5, 0.3333, 0.2442], ["N", 0.6667, 0.6667, 0.2442], ["N", 0.8333, 1.0, 0.2442], ["N", 0.6667, 0.1667, 0.2442], ["N", 0.8333, 0.5, 0.2442], ["N", 0.0, 0.8333, 0.2442], ["N", 1.0, 0.3333, 0.2442], ["H", 0.3333, 1.0, 0.2668], ["H", 0.1667, 0.1667, 0.2668], ["H", 0.3333, 0.5, 0.2668], ["H", 0.5, 0.8333, 0.2668], ["H", 0.6667, 0.6667, 0.2668], ["H", 0.6667, 0.1667, 0.2668], ["H", 0.8333, 0.5, 0.2668], ["H", 0.0, 0.8333, 0.2668], ["H", 1.0, 0.3333, 0.2668], ["Al", 0.7281, 0.6776, 0.813], ["Tm", 0.6001, 0.0861, 0.7857], ["O", 0.8945, 0.9616, 0.897], ["N", 0.9743, 0.5724, 0.7815], ["O", 0.6738, 0.5294, 0.7903], ["O", 0.0631, 0.2763, 0.9042], ["O", 0.4744, 0.1411, 0.9158], ["O", 0.0485, 0.0081, 0.72], ["O", 0.1337, 0.3012, 0.9608], ["O", 0.3871, 0.2547, 0.8447], ["O", 0.8297, 0.6461, 0.9614], ["Tm", 0.1439, 0.6833, 0.9312], ["O", 0.6999, 0.3478, 0.8492], ["Tm", 0.778, 0.4674, 0.7557], ["O", 0.9568, 0.1998, 0.7171], ["O", 0.5062, 0.0031, 0.9599], ["Tm", 0.2661, 0.4543, 0.9307], ["O", 0.6532, 0.814, 0.664], ["O", 0.1861, 0.3293, 0.6607], ["O", 0.3287, 0.1423, 0.9567], ["O", 0.5064, 0.6756, 0.7804], ["O", 0.4905, 0.5326, 0.9603], ["Al", 0.0867, 0.1725, 0.7341], ["O", 0.7107, 0.3054, 0.7907], ["O", 0.8455, 0.4296, 0.9155], ["Tm", 0.6744, 0.1311, 0.8579], ["O", 0.9165, 0.2463, 0.8207], ["Al", 0.5584, 0.5548, 0.9246], ["Tm", 0.0831, 0.7733, 0.8109], ["O", 0.2655, 0.757, 0.7921], ["Tm", 0.8898, 0.4196, 0.819], ["Tm", 0.8413, 0.9784, 0.6859], ["Tm", 0.4576, 0.7651, 0.8153], ["O", 0.3652, 0.0657, 0.7201], ["O", 0.7727, 0.084, 0.7637], ["Tm", 0.3954, 0.5129, 0.7514], ["O", 0.432, 0.1423, 0.7848], ["O", 0.063, 0.12, 0.8285], ["Al", 0.3682, 0.2175, 0.9197], ["Tm", 0.1441, 0.3344, 0.8067], ["N", 0.1258, 0.9069, 0.7741], ["N", 0.4172, 0.3912, 0.9092], ["O", 0.0014, 0.7202, 0.9061], ["O", 0.6665, 0.999, 0.7103], ["O", 0.2356, 0.1031, 0.8931], ["O", 0.4921, 0.6785, 0.719], ["Al", 0.1759, 0.5439, 0.8596], ["O", 0.3168, 0.6744, 0.6601], ["O", 0.1353, 0.522, 0.82], ["O", 0.4956, 0.9929, 0.6613], ["O", 0.3356, 0.8596, 0.9143], ["Tm", 0.5438, 0.1665, 0.6868], ["O", 0.4931, 0.6592, 0.9071], ["Al", 0.3291, 0.328, 0.678], ["O", 0.1932, 0.4696, 0.7664], ["Tm", 0.6336, 0.8451, 0.7503], ["Tm", 0.6767, 0.2001, 0.9323], ["O", 0.8078, 0.8289, 0.7875], ["O", 0.2518, 0.7585, 0.7108], ["Tm", 0.0726, 0.1316, 0.8742], ["Tm", 0.4115, 0.2468, 0.7443], ["O", 0.4867, 0.9115, 0.76], ["O", 0.193, 0.9635, 0.8372], ["O", 0.8138, 0.1715, 0.9614], ["Tm", 0.4281, 0.4544, 0.8629], ["O", 0.9976, 0.9888, 0.9595], ["Tm", 0.2897, 0.8812, 0.7496], ["O", 0.874, 0.6797, 0.8353], ["O", 0.7728, 0.8238, 0.7209], ["N", 0.0184, 0.5186, 0.6666], ["N", 0.5925, 0.6553, 0.8416], ["O", 0.6722, 0.3359, 0.6601], ["O", 0.155, 0.5309, 0.9027], ["O", 0.0658, 0.1575, 0.7726], ["O", 0.6941, 0.8489, 0.9564], ["O", 0.7967, 0.6445, 0.6632], ["Tm", 0.4794, 0.823, 0.6877], ["O", 0.8569, 0.6297, 0.7234], ["Al", 0.4095, 0.8749, 0.8789], ["Tm", 0.8421, 0.5671, 0.8768], ["O", 0.5508, 0.4489, 0.7299], ["Al", 0.9646, 0.3739, 0.897], ["Al", 0.8394, 0.4985, 0.9504], ["O", 0.3137, 0.6529, 0.9576], ["Tm", 0.9457, 0.1257, 0.9378], ["N", 0.349, 0.1808, 0.6661], ["Al", 0.1431, 0.5817, 0.7823], ["Tm", 0.1783, 0.9942, 0.6849], ["Tm", 0.675, 0.7973, 0.8788], ["Al", 0.1757, 0.6856, 0.676], ["O", 0.0019, 0.5291, 0.9632], ["O", 0.6837, 0.3531, 0.9625], ["N", 0.6409, 0.9775, 0.8226], ["Tm", 0.5541, 0.3371, 0.8115], ["O", 0.2609, 0.2933, 0.7186], ["Tm", 0.6424, 0.6302, 0.6953], ["O", 0.2259, 0.4091, 0.8549], ["O", 0.4466, 0.0303, 0.8607], ["Tm", 0.0134, 0.3271, 0.6778], ["Tm", 0.2116, 0.0951, 0.7994], ["Al", 0.7809, 0.1618, 0.7281], ["Tm", 0.9066, 0.815, 0.93], ["O", 0.3237, 0.7212, 0.8577], ["O", 0.8439, 0.1539, 0.6607], ["Tm", 0.9327, 0.8213, 0.7478], ["O", 0.0108, 0.995, 0.6606], ["N", 0.7376, 0.2985, 0.7209], ["Tm", 0.5067, 0.8177, 0.9375], ["O", 0.1989, 0.8601, 0.9603], ["O", 0.4752, 0.4857, 0.6653], ["O", 0.9834, 0.4798, 0.8645], ["O", 0.3478, 0.3297, 0.7839], ["O", 0.5832, 0.9258, 0.8911], ["Al", 0.3222, 0.0845, 0.8606], ["Tm", 0.8303, 0.494, 0.6859], ["Tm", 0.8653, 0.0455, 0.8019], ["O", 0.8082, 0.2001, 0.8959], ["O", 0.156, 0.8213, 0.6603], ["O", 0.7208, 0.6428, 0.9048], ["Al", 0.3559, 0.9962, 0.942]]}, "structure_after_r2scan": {"lattice_angstrom": [[9.567, 5.524, 0.0], [-9.567, 5.524, 0.0], [0.0, 0.0, 45.166]], "sites_fractional": [["Ga", 0.0051, 0.5057, 0.6223], ["Ga", 0.166, 0.8341, 0.6186], ["Ga", 0.0041, 0.0007, 0.6209], ["Ga", 0.1706, 0.333, 0.6199], ["Ga", 0.3332, 0.6669, 0.6194], ["Ga", 0.3392, 0.1706, 0.6238], ["Ga", 0.5003, 0.4998, 0.6236], ["Ga", 0.6654, 0.8304, 0.6221], ["Ga", 0.4995, 0.9997, 0.6202], ["Ga", 0.6679, 0.3351, 0.6193], ["Ga", 0.8303, 0.667, 0.6218], ["Ga", 0.8337, 0.1653, 0.6204], ["N", 0.1677, 0.6679, 0.6057], ["N", 0.3342, 0.0031, 0.6069], ["N", 0.1704, 0.167, 0.6069], ["N", 0.336, 0.5011, 0.6071], ["N", 0.5022, 0.8338, 0.6068], ["N", 0.5012, 0.3366, 0.607], ["N", 0.6629, 0.6648, 0.6074], ["N", 0.8333, 0.9971, 0.6075], ["N", 0.6681, 0.1664, 0.6065], ["N", 0.8376, 0.503, 0.6072], ["N", 0.9972, 0.8314, 0.6066], ["N", 0.0027, 0.3358, 0.6078], ["Ga", 0.1663, 0.6663, 0.5632], ["Ga", 0.3337, 0.0014, 0.5639], ["Ga", 0.1677, 0.1664, 0.564], ["Ga", 0.3345, 0.5001, 0.5639], ["Ga", 0.5009, 0.8336, 0.5637], ["Ga", 0.4993, 0.3339, 0.5641], ["Ga", 0.6656, 0.6659, 0.5643], ["Ga", 0.8331, 0.999, 0.5641], ["Ga", 0.6669, 0.1666, 0.5636], ["Ga", 0.8346, 0.501, 0.564], ["Ga", 0.9989, 0.8327, 0.5637], ["Ga", 0.0006, 0.3343, 0.5641], ["N", 0.0, 0.5, 0.5495], ["N", 0.1667, 0.8333, 0.5495], ["N", 0.0, 0.0, 0.5495], ["N", 0.1667, 0.3333, 0.5495], ["N", 0.3333, 0.6667, 0.5495], ["N", 0.3333, 0.1667, 0.5495], ["N", 0.5, 0.5, 0.5495], ["N", 0.6667, 0.8333, 0.5495], ["N", 0.5, 0.0, 0.5495], ["N", 0.6667, 0.3333, 0.5495], ["N", 0.8333, 0.6667, 0.5495], ["N", 0.8333, 0.1667, 0.5495], ["Ga", 0.0, 0.5, 0.5062], ["Ga", 0.1667, 0.8333, 0.5062], ["Ga", 0.0, 0.0, 0.5062], ["Ga", 0.1667, 0.3333, 0.5062], ["Ga", 0.3333, 0.6667, 0.5062], ["Ga", 0.3333, 0.1667, 0.5062], ["Ga", 0.5, 0.5, 0.5062], ["Ga", 0.6667, 0.8333, 0.5062], ["Ga", 0.5, 0.0, 0.5062], ["Ga", 0.6667, 0.3333, 0.5062], ["Ga", 0.8333, 0.6667, 0.5062], ["Ga", 0.8333, 0.1667, 0.5062], ["N", 0.1667, 0.6667, 0.492], ["N", 0.3333, 1.0, 0.492], ["N", 0.1667, 0.1667, 0.492], ["N", 0.3333, 0.5, 0.492], ["N", 0.5, 0.8333, 0.492], ["N", 0.5, 0.3333, 0.492], ["N", 0.6667, 0.6667, 0.492], ["N", 0.8333, 1.0, 0.492], ["N", 0.6667, 0.1667, 0.492], ["N", 0.8333, 0.5, 0.492], ["N", 0.0, 0.8333, 0.492], ["N", 1.0, 0.3333, 0.492], ["Ga", 0.1667, 0.6667, 0.4487], ["Ga", 0.3333, 1.0, 0.4487], ["Ga", 0.1667, 0.1667, 0.4487], ["Ga", 0.3333, 0.5, 0.4487], ["Ga", 0.5, 0.8333, 0.4487], ["Ga", 0.5, 0.3333, 0.4487], ["Ga", 0.6667, 0.6667, 0.4487], ["Ga", 0.8333, 1.0, 0.4487], ["Ga", 0.6667, 0.1667, 0.4487], ["Ga", 0.8333, 0.5, 0.4487], ["Ga", 0.0, 0.8333, 0.4487], ["Ga", 1.0, 0.3333, 0.4487], ["N", 0.0, 0.5, 0.4345], ["N", 0.1667, 0.8333, 0.4345], ["N", 0.0, 0.0, 0.4345], ["N", 0.1667, 0.3333, 0.4345], ["N", 0.3333, 0.6667, 0.4345], ["N", 0.3333, 0.1667, 0.4345], ["N", 0.5, 0.5, 0.4345], ["N", 0.6667, 0.8333, 0.4345], ["N", 0.5, 0.0, 0.4345], ["N", 0.6667, 0.3333, 0.4345], ["N", 0.8333, 0.6667, 0.4345], ["N", 0.8333, 0.1667, 0.4345], ["Ga", 0.0, 0.5, 0.3912], ["Ga", 0.1667, 0.8333, 0.3912], ["Ga", 0.0, 0.0, 0.3912], ["Ga", 0.1667, 0.3333, 0.3912], ["Ga", 0.3333, 0.6667, 0.3912], ["Ga", 0.3333, 0.1667, 0.3912], ["Ga", 0.5, 0.5, 0.3912], ["Ga", 0.6667, 0.8333, 0.3912], ["Ga", 0.5, 0.0, 0.3912], ["Ga", 0.6667, 0.3333, 0.3912], ["Ga", 0.8333, 0.6667, 0.3912], ["Ga", 0.8333, 0.1667, 0.3912], ["N", 0.1667, 0.6667, 0.377], ["N", 0.3333, 1.0, 0.377], ["N", 0.1667, 0.1667, 0.377], ["N", 0.3333, 0.5, 0.377], ["N", 0.5, 0.8333, 0.377], ["N", 0.5, 0.3333, 0.377], ["N", 0.6667, 0.6667, 0.377], ["N", 0.8333, 1.0, 0.377], ["N", 0.6667, 0.1667, 0.377], ["N", 0.8333, 0.5, 0.377], ["N", 0.0, 0.8333, 0.377], ["N", 1.0, 0.3333, 0.377], ["H", 0.3333, 1.0, 0.3544], ["H", 0.1667, 0.1667, 0.3544], ["H", 0.3333, 0.5, 0.3544], ["H", 0.5, 0.8333, 0.3544], ["H", 0.6667, 0.6667, 0.3544], ["H", 0.6667, 0.1667, 0.3544], ["H", 0.8333, 0.5, 0.3544], ["H", 0.0, 0.8333, 0.3544], ["H", 1.0, 0.3333, 0.3544], ["Ga", 0.0021, 0.5027, 0.0027], ["Ga", 0.1702, 0.8373, 0.0005], ["Ga", 0.0017, 0.999, 0.9993], ["Ga", 0.161, 0.3278, 0.0002], ["Ga", 0.3277, 0.6613, 0.9986], ["Ga", 0.3322, 0.166, 0.9984], ["Ga", 0.4991, 0.5063, 0.9992], ["Ga", 0.6753, 0.8358, 0.9969], ["Ga", 0.5014, 0.9995, 0.0014], ["Ga", 0.6637, 0.334, 0.003], ["Ga", 0.8322, 0.6648, 0.0022], ["Ga", 0.8309, 0.1685, 0.0019], ["N", 0.1697, 0.6706, 0.0148], ["N", 0.3366, 0.0036, 0.0146], ["N", 0.1673, 0.1644, 0.0139], ["N", 0.328, 0.4971, 0.0138], ["N", 0.5014, 0.8293, 0.0119], ["N", 0.4957, 0.336, 0.0132], ["N", 0.6675, 0.6694, 0.0142], ["N", 0.8354, 0.0016, 0.0139], ["N", 0.6637, 0.1665, 0.0155], ["N", 0.8328, 0.4994, 0.0161], ["N", 0.001, 0.8328, 0.0141], ["N", 0.9989, 0.3342, 0.0151], ["Ga", 0.168, 0.6678, 0.0577], ["Ga", 0.3338, 0.001, 0.0575], ["Ga", 0.1669, 0.1662, 0.0571], ["Ga", 0.3323, 0.4996, 0.057], ["Ga", 0.5005, 0.8319, 0.0564], ["Ga", 0.4982, 0.3337, 0.0571], ["Ga", 0.6664, 0.6674, 0.0573], ["Ga", 0.8334, 0.9993, 0.0571], ["Ga", 0.6662, 0.1664, 0.0583], ["Ga", 0.8335, 0.5002, 0.0586], ["Ga", 0.0005, 0.8337, 0.0574], ["Ga", 0.0002, 0.3334, 0.058], ["N", 0.0, 0.5, 0.0717], ["N", 0.1667, 0.8333, 0.0717], ["N", 0.0, 0.0, 0.0717], ["N", 0.1667, 0.3333, 0.0717], ["N", 0.3333, 0.6667, 0.0717], ["N", 0.3333, 0.1667, 0.0717], ["N", 0.5, 0.5, 0.0717], ["N", 0.6667, 0.8333, 0.0717], ["N", 0.5, 0.0, 0.0717], ["N", 0.6667, 0.3333, 0.0717], ["N", 0.8333, 0.6667, 0.0717], ["N", 0.8333, 0.1667, 0.0717], ["Ga", 0.0, 0.5, 0.115], ["Ga", 0.1667, 0.8333, 0.115], ["Ga", 0.0, 0.0, 0.115], ["Ga", 0.1667, 0.3333, 0.115], ["Ga", 0.3333, 0.6667, 0.115], ["Ga", 0.3333, 0.1667, 0.115], ["Ga", 0.5, 0.5, 0.115], ["Ga", 0.6667, 0.8333, 0.115], ["Ga", 0.5, 0.0, 0.115], ["Ga", 0.6667, 0.3333, 0.115], ["Ga", 0.8333, 0.6667, 0.115], ["Ga", 0.8333, 0.1667, 0.115], ["N", 0.1667, 0.6667, 0.1292], ["N", 0.3333, 1.0, 0.1292], ["N", 0.1667, 0.1667, 0.1292], ["N", 0.3333, 0.5, 0.1292], ["N", 0.5, 0.8333, 0.1292], ["N", 0.5, 0.3333, 0.1292], ["N", 0.6667, 0.6667, 0.1292], ["N", 0.8333, 1.0, 0.1292], ["N", 0.6667, 0.1667, 0.1292], ["N", 0.8333, 0.5, 0.1292], ["N", 0.0, 0.8333, 0.1292], ["N", 1.0, 0.3333, 0.1292], ["Ga", 0.1667, 0.6667, 0.1725], ["Ga", 0.3333, 1.0, 0.1725], ["Ga", 0.1667, 0.1667, 0.1725], ["Ga", 0.3333, 0.5, 0.1725], ["Ga", 0.5, 0.8333, 0.1725], ["Ga", 0.5, 0.3333, 0.1725], ["Ga", 0.6667, 0.6667, 0.1725], ["Ga", 0.8333, 1.0, 0.1725], ["Ga", 0.6667, 0.1667, 0.1725], ["Ga", 0.8333, 0.5, 0.1725], ["Ga", 0.0, 0.8333, 0.1725], ["Ga", 1.0, 0.3333, 0.1725], ["N", 0.0, 0.5, 0.1867], ["N", 0.1667, 0.8333, 0.1867], ["N", 0.0, 0.0, 0.1867], ["N", 0.1667, 0.3333, 0.1867], ["N", 0.3333, 0.6667, 0.1867], ["N", 0.3333, 0.1667, 0.1867], ["N", 0.5, 0.5, 0.1867], ["N", 0.6667, 0.8333, 0.1867], ["N", 0.5, 0.0, 0.1867], ["N", 0.6667, 0.3333, 0.1867], ["N", 0.8333, 0.6667, 0.1867], ["N", 0.8333, 0.1667, 0.1867], ["Ga", 0.0, 0.5, 0.23], ["Ga", 0.1667, 0.8333, 0.23], ["Ga", 0.0, 0.0, 0.23], ["Ga", 0.1667, 0.3333, 0.23], ["Ga", 0.3333, 0.6667, 0.23], ["Ga", 0.3333, 0.1667, 0.23], ["Ga", 0.5, 0.5, 0.23], ["Ga", 0.6667, 0.8333, 0.23], ["Ga", 0.5, 0.0, 0.23], ["Ga", 0.6667, 0.3333, 0.23], ["Ga", 0.8333, 0.6667, 0.23], ["Ga", 0.8333, 0.1667, 0.23], ["N", 0.1667, 0.6667, 0.2442], ["N", 0.3333, 1.0, 0.2442], ["N", 0.1667, 0.1667, 0.2442], ["N", 0.3333, 0.5, 0.2442], ["N", 0.5, 0.8333, 0.2442], ["N", 0.5, 0.3333, 0.2442], ["N", 0.6667, 0.6667, 0.2442], ["N", 0.8333, 1.0, 0.2442], ["N", 0.6667, 0.1667, 0.2442], ["N", 0.8333, 0.5, 0.2442], ["N", 0.0, 0.8333, 0.2442], ["N", 1.0, 0.3333, 0.2442], ["H", 0.3333, 1.0, 0.2668], ["H", 0.1667, 0.1667, 0.2668], ["H", 0.3333, 0.5, 0.2668], ["H", 0.5, 0.8333, 0.2668], ["H", 0.6667, 0.6667, 0.2668], ["H", 0.6667, 0.1667, 0.2668], ["H", 0.8333, 0.5, 0.2668], ["H", 0.0, 0.8333, 0.2668], ["H", 1.0, 0.3333, 0.2668], ["Al", 0.7329, 0.6791, 0.8126], ["Tm", 0.5966, 0.0849, 0.7933], ["O", 0.8855, 0.9553, 0.8957], ["N", 0.9681, 0.5782, 0.7789], ["O", 0.6773, 0.5374, 0.7884], ["O", 0.0712, 0.2733, 0.901], ["O", 0.4766, 0.1406, 0.9152], ["O", 0.0587, 0.0049, 0.7221], ["O", 0.1312, 0.3024, 0.96], ["O", 0.3712, 0.2532, 0.8441], ["O", 0.8236, 0.642, 0.9612], ["Tm", 0.1385, 0.6838, 0.9303], ["O", 0.685, 0.3609, 0.849], ["Tm", 0.7726, 0.4668, 0.7535], ["O", 0.9503, 0.1831, 0.7188], ["O", 0.5039, 0.0003, 0.9596], ["Tm", 0.2632, 0.4542, 0.9295], ["O", 0.6588, 0.8214, 0.6642], ["O", 0.1849, 0.3344, 0.6617], ["O", 0.3325, 0.1415, 0.9573], ["O", 0.5027, 0.6725, 0.7793], ["O", 0.4892, 0.5453, 0.9602], ["Al", 0.0859, 0.1661, 0.7354], ["O", 0.6908, 0.3056, 0.7874], ["O", 0.8391, 0.4252, 0.9148], ["Tm", 0.6778, 0.1302, 0.8598], ["O", 0.828, 0.2141, 0.8244], ["Al", 0.5557, 0.5589, 0.9247], ["Tm", 0.0928, 0.7731, 0.8135], ["O", 0.2602, 0.7435, 0.7917], ["Tm", 0.8696, 0.4229, 0.818], ["Tm", 0.8466, 0.9853, 0.6868], ["Tm", 0.4512, 0.742, 0.8169], ["O", 0.3741, 0.0676, 0.7203], ["O", 0.768, 0.0881, 0.7668], ["Tm", 0.3956, 0.5144, 0.7491], ["O", 0.4191, 0.1367, 0.7868], ["O", 0.0571, 0.1501, 0.8295], ["Al", 0.3726, 0.2188, 0.9209], ["Tm", 0.1738, 0.3515, 0.8052], ["N", 0.1283, 0.9064, 0.7768], ["N", 0.4182, 0.3908, 0.9108], ["O", 0.9908, 0.7157, 0.9063], ["O", 0.6612, 0.0065, 0.7118], ["O", 0.2401, 0.1013, 0.8953], ["O", 0.4991, 0.6848, 0.7189], ["Al", 0.166, 0.5465, 0.8578], ["O", 0.3225, 0.6819, 0.6598], ["O", 0.1049, 0.4995, 0.8176], ["O", 0.5016, 0.9976, 0.6608], ["O", 0.3282, 0.8611, 0.9132], ["Tm", 0.557, 0.1684, 0.688], ["O", 0.4869, 0.6572, 0.9051], ["Al", 0.3297, 0.3303, 0.6781], ["O", 0.1918, 0.4712, 0.7644], ["Tm", 0.6351, 0.85, 0.7523], ["Tm", 0.6755, 0.1966, 0.933], ["O", 0.808, 0.8355, 0.7887], ["O", 0.2539, 0.7651, 0.7108], ["Tm", 0.0716, 0.1109, 0.8739], ["Tm", 0.4052, 0.2417, 0.7449], ["O", 0.4925, 0.9222, 0.7644], ["O", 0.1698, 0.9732, 0.8414], ["O", 0.8149, 0.1705, 0.9616], ["Tm", 0.4366, 0.4589, 0.8645], ["O", 0.9946, 0.9895, 0.9586], ["Tm", 0.2949, 0.8844, 0.7517], ["O", 0.8762, 0.6708, 0.834], ["O", 0.7788, 0.835, 0.7225], ["N", 0.025, 0.5226, 0.6655], ["N", 0.5946, 0.6473, 0.8406], ["O", 0.6737, 0.3354, 0.6595], ["O", 0.1476, 0.528, 0.9015], ["O", 0.069, 0.1601, 0.774], ["O", 0.6925, 0.8468, 0.9555], ["O", 0.7957, 0.6467, 0.6617], ["Tm", 0.4841, 0.828, 0.688], ["O", 0.8406, 0.631, 0.721], ["Al", 0.4024, 0.8792, 0.8777], ["Tm", 0.8284, 0.5614, 0.8766], ["O", 0.5464, 0.4403, 0.7288], ["Al", 0.9638, 0.3734, 0.8962], ["Al", 0.8354, 0.4964, 0.9496], ["O", 0.3073, 0.6519, 0.9567], ["Tm", 0.9474, 0.1303, 0.9364], ["N", 0.3505, 0.1833, 0.666], ["Al", 0.1295, 0.574, 0.7805], ["Tm", 0.1854, 0.9943, 0.686], ["Tm", 0.6694, 0.808, 0.8755], ["Al", 0.1805, 0.6903, 0.6758], ["O", 0.9977, 0.5274, 0.9625], ["O", 0.6822, 0.3508, 0.9624], ["N", 0.6334, 0.9432, 0.8291], ["Tm", 0.5441, 0.3467, 0.8103], ["O", 0.2568, 0.2921, 0.7189], ["Tm", 0.6529, 0.6374, 0.6962], ["O", 0.2582, 0.4544, 0.8502], ["O", 0.4418, 0.0325, 0.8576], ["Tm", 0.0149, 0.3328, 0.6824], ["Tm", 0.2061, 0.0953, 0.8012], ["Al", 0.7818, 0.1636, 0.7308], ["Tm", 0.8941, 0.8108, 0.9297], ["O", 0.2991, 0.7291, 0.8559], ["O", 0.8571, 0.1639, 0.6609], ["Tm", 0.9318, 0.8162, 0.7499], ["O", 0.0144, 0.9958, 0.6615], ["N", 0.7655, 0.311, 0.718], ["Tm", 0.5024, 0.8143, 0.9367], ["O", 0.1983, 0.8594, 0.9601], ["O", 0.4777, 0.4887, 0.6656], ["O", 0.9735, 0.4735, 0.8636], ["O", 0.3521, 0.3398, 0.7842], ["O", 0.5735, 0.9286, 0.8922], ["Al", 0.3211, 0.0896, 0.8617], ["Tm", 0.8342, 0.4979, 0.6841], ["Tm", 0.861, 0.0504, 0.8048], ["O", 0.8134, 0.1972, 0.8978], ["O", 0.1611, 0.8249, 0.6596], ["O", 0.7133, 0.6411, 0.9041], ["Al", 0.3538, 0.9945, 0.9416]]}, "definitions": "The barrier for holes is the channel's valence edge less the insulator's, and that for electrons is the insulator's conduction edge less the channel's. By our own rule, the glass's valence edge passes over one filled level for every 20 anions, which in oxides usually puts it 0.2 to 0.7 eV under the highest, and with nitrogen can put it further. Its conduction edge passes over up to as many empty levels that are spread over fewer than ten atoms.", "run_times": ["r²SCAN and HSE06 on the channel's crystal in our DFT code (4 atoms): 11 s on 16 vCPUs (Intel Xeon).", "melt, quench and vibrations of the glass with PET-MAD, 6 runs (107 atoms): 1,697 to 2,006 s each on 4 vCPUs (AMD EPYC).", "r²SCAN relaxation of the glass in our DFT code, 6 runs (107 atoms): 151 to 962 s each on 16 vCPUs (AMD EPYC, Intel Xeon).", "levels of the glass in our DFT code, once with HSE06 and twice with dielectric-dependent PBE0, 6 runs (107 atoms): 214 to 385 s each on 16 vCPUs (AMD EPYC).", "melt and quench of the insulator on the channel with PET-MAD, 10 runs (288 atoms): 825 to 2,840 s each on 16 vCPUs (AMD EPYC, Intel Xeon).", "r²SCAN relaxation of the stack in our DFT code, 10 runs (378 atoms): 427 to 749 s each on 16 vCPUs (AMD EPYC, Intel Xeon)."]}